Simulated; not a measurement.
{"formula": "MgFe4(PO4)4", "space_group": "Pm", "property": "relaxed structure and formation energy", "method": {"name": "r²SCAN+U (U = 2.5 eV on Fe)", "program": "dft", "known_error": "On oxides and halides with a U in our tests, it missed measured formation enthalpies by 0.03 eV per atom and volumes by 1% on average. Its competing phases and elements may have used any of our builds. Put on one zero, their energies agreed within 0.13 meV per atom in nine of ten, but about one magnetic run in fifty ended in another state."}, "notes": ["A learned potential took the relaxation's first steps, and DFT finished it. No distortion of lower symmetry was looked for, except any that an order of spins or orbitals brings, so the crystal may be unstable against one.", "The hull is built from a list of measured and predicted phases of these elements, in the same method. Most of those were relaxed by a learned potential and then loosely by DFT, which in a few left the potential's cell as it was.", "The energies of the metals with a U, and of O₂, F₂ and Cl₂, each have a shift that is fitted to measured formation enthalpies.", "A label such as Fe1 counts that element's sites, in the structure's order.", "The formation energy is relative to hcp Mg, Fe's fitted energy, black P (measured enthalpies usually start from red P or else from white P, which lies higher) and O₂'s fitted energy.", "In our tests on oxides, the gap in r²SCAN with a U missed measured ones by 0.5 eV on average, and was about as often too wide as too narrow.", "r²SCAN+U can choose the wrong magnetic order, or give one to a crystal that really has none."], "caution": "Some of these results are doubtful; see the notes after them.", "structure": {"cell": {"a": 4.966, "b": 5.84, "c": 9.921, "beta": 91.69}, "sites": [["Mg", "1a", 0, 0, -0.0009], ["Fe", "1a", 0.0001, 0, 0.6492], ["Fe", "1a", 0.5907, 0, 0.1808], ["Fe", "1b", 0.1364, 0.5, 0.2164], ["Fe", "1b", 0.5219, 0.5, 0.6974], ["P", "1a", 0.1622, 0, 0.3467], ["P", "1a", 0.4713, 0, 0.8352], ["P", "1b", 0.6942, 0.5, 0.0231], ["P", "1b", 0.9515, 0.5, 0.5251], ["O", "1a", 0.2471, 0, 0.492], ["O", "1a", 0.3911, 0, 0.9867], ["O", "1a", 0.7796, 0, 0.8332], ["O", "1a", 0.8613, 0, 0.3213], ["O", "1b", 0.2529, 0.5, 0.5552], ["O", "1b", 0.4054, 0.5, 0.0671], ["O", "1b", 0.7275, 0.5, 0.8726], ["O", "1b", 0.9043, 0.5, 0.372], ["O", "2c", 0.295, 0.2049, 0.2675], ["O", "2c", 0.3405, 0.2088, 0.7655], ["O", "2c", 0.8051, 0.2981, 0.5959], ["O", "2c", 0.8554, 0.2909, 0.0879]], "relaxed_in": "r²SCAN+U (U = 2.5 eV on Fe)", "before_relaxation": {"source": "a calculated one from the Materials Project", "space_group": "Pm", "cell": {"a": 5.039, "b": 5.932, "c": 10.082, "beta": 91.1}, "sites": [["Mg", "1a", 0, 0, 0], ["Fe", "1a", 0.0077, 0, 0.6504], ["Fe", "1a", 0.5818, 0, 0.1777], ["Fe", "1b", 0.1322, 0.5, 0.2156], ["Fe", "1b", 0.5281, 0.5, 0.6993], ["P", "1a", 0.15, 0, 0.3422], ["P", "1a", 0.4769, 0, 0.8348], ["P", "1b", 0.693, 0.5, 0.0236], ["P", "1b", 0.9609, 0.5, 0.5289], ["O", "1a", 0.234, 0, 0.4858], ["O", "1a", 0.3894, 0, 0.9845], ["O", "1a", 0.7839, 0, 0.8346], ["O", "1a", 0.8521, 0, 0.3165], ["O", "1b", 0.2591, 0.5, 0.5606], ["O", "1b", 0.4067, 0.5, 0.0696], ["O", "1b", 0.7238, 0.5, 0.874], ["O", "1b", 0.9184, 0.5, 0.377], ["O", "2c", 0.2847, 0.203, 0.2634], ["O", "2c", 0.3495, 0.207, 0.7648], ["O", "2c", 0.8121, 0.2997, 0.5982], ["O", "2c", 0.8541, 0.2928, 0.0869]]}}, "values": {"formation_energy_eV_per_atom": -2.266, "energy_above_hull_meV_per_atom": 59, "band_gap_eV": 0.64, "gap_is_direct": false, "least_direct_gap_eV": 1.73, "density_g_per_cm3": 3.62, "volume_Å3_per_atom": 11.5, "magnetic_order": "ferrimagnetic", "kind_of_order_is_decided_in_this_method": true, "net_moment_μB_per_formula_unit": 2.0, "dimensions_of_bonding": 3, "is_polar": true, "nearest_neighbours_Å": {"P–O": 1.49, "Fe–O": 1.91, "Mg–O": 1.95}, "neighbours": {"Mg": "4 O (2 at 1.95 and 2 at 2.05 Å) [MgO₄ tetrahedron, angles 100 to 119°]", "Fe1 and Fe2": "6 O at 1.91 to 2.36 Å [FeO₆ octahedron, uneven bonds, angles 62 to 116°]", "Fe3 and Fe4": "6 O at 1.91 to 2.23 Å", "P1, P2, P3 and P4": "4 O at 1.49 to 1.59 Å", "O1, O4, O5, O6, O7 and O8": "1 P at 1.49 to 1.53 Å and 1 Fe at 1.91 to 2.02 Å (P–O–Fe 126 to 150°)", "O2 and O3": "1 P at 1.53 to 1.57 Å, 1 Mg at 1.95 Å and 1 Fe at 2.14 to 2.16 Å", "O9 and O11": "1 P at 1.56 to 1.59 Å and 2 Fe at 1.96 to 2.11 Å", "O10": "1 P at 1.54 Å and 2 Fe at 2.05 and 2.36 Å", "O12": "1 P at 1.59 Å, 1 Mg at 2.05 Å and 2 Fe at 2.23 and 2.35 Å"}, "shortest_distances_of_other_pairs_Å": {"Mg–Fe": 2.76, "Fe–Fe": 3.71}, "lowest_mixture_of_other_formulas": [{"formula": "Fe7(PO4)6", "space_group": "P-1", "share_of_atoms": 0.74, "formation_energy_eV_per_atom": -2.199, "structure_is_from": "the Materials Project"}, {"formula": "Mg3(PO4)2", "space_group": "P2_1/c", "share_of_atoms": 0.173, "formation_energy_eV_per_atom": -2.946, "structure_is_from": "the Materials Project"}, {"formula": "Fe3(PO4)2", "space_group": "P2_1/c", "share_of_atoms": 0.087, "formation_energy_eV_per_atom": -2.156, "structure_is_from": "the Materials Project"}], "energy_above_that_mixture_meV_per_atom": 59}, "notes_on_the_results": {"notes": ["Through its 4 O, Mg shares an edge with 1 Fe, and corners with 4 Fe and 4 P. Through its 6 O, each Fe shares edges with 0 to 1 Mg and 1 P, and corners with 0 to 2 Mg, 4 Fe (Fe–O–Fe 121 to 133°) and 4 P. Through their 4 O, P1 and P4 each share an edge with 1 Fe, and corners with 4 Fe. Through their 4 O, P2 and P3 each share an edge with 1 Fe, and corners with 2 Mg and 4 Fe.", "No other structure of this formula was found to lie lower.", "Occupations of the d shells' natural orbitals, out of 1 for each spin, with U = 2.5 eV on Fe: Fe1, majority 1.00 × 3, 0.99 × 2 and minority 0.99, 0.10, 0.08, 0.03 × 2; Fe2, majority 1.00 × 2, 0.99 × 2, 0.98 and minority 0.98, 0.12, 0.08, 0.05, 0.04; Fe3, majority 1.00 × 2, 0.99 × 3 and minority 0.24, 0.19, 0.12, 0.10, 0.09; Fe4, majority 1.00 × 2, 0.99 × 3 and minority 0.22, 0.21, 0.11, 0.10, 0.09.", "The electrons with a U may settle in several states, and this is the lowest that a search found in this cell.", "The band gap runs from the top of the valence bands at the zone-boundary point k = (0.5, 0.5, 0) in the majority spin to the bottom of the conduction bands at Γ in the other. The least direct gap within one spin lies at the zone-boundary point k = (0, 0.5, 0). Here k is in the reciprocal axes of the conventional cell."]}, "run_times": {"relaxation_and_ground_state": ["The learned potential PET-OMat, first guess at the structure, which DFT may not use (25 atoms): 9 s on 4 vCPUs (AMD EPYC).", "r²SCAN+U single point, 46 runs (spin-polarised): from 9 s (25 atoms, 72 k-points, light settings) to 4.6 min (50 atoms, 64 k-points) on 16 vCPUs, summing to 29 min.", "r²SCAN+U single point, 4 runs (25 atoms): from 19 s (16 k-points, spin-polarised, light settings) to 69 s (36 k-points, spin-polarised) on 4 vCPUs (Intel Xeon), summing to 2.6 min.", "r²SCAN+U search for the lowest filling of the orbitals, 2 runs (25 atoms, 12 k-points, spin-polarised, light settings): 44 s to 4.8 min each on 4 vCPUs (Intel Xeon).", "r²SCAN+U relaxation, 3 runs (spin-polarised): from 51 s (25 atoms, 72 k-points, 8 steps) to 2.9 min (50 atoms, 36 k-points, 7 steps) on 16 vCPUs (Intel Xeon), summing to 5.7 min.", "r²SCAN+U single point with band energies, 2 runs (25 atoms, 128 k-points, spin-polarised): 18 s (bands at 16 k-points) and 73 s (bands at 120 k-points) on 16 vCPUs.", "Together these used 10 vCPU-hours."]}}